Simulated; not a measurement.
{"formula": "Sm2Ni3Si5", "space_group": "Ibam", "property": "optical response and colour of a metal", "method": {"name": "r²SCAN", "program": "our DFT code", "known_error": "In our tests on 21 metals, its reflectance near 633 nm missed the measured one by 4 percentage points in the median, but by 19 to 28 in copper, TiN and AuAl₂, and in an earlier test by 38 in VN."}, "notes": ["The spectrum is that of independent particles, without local fields or spin–orbit coupling. The free electrons' damping isn't calculated, but taken as 0.1 eV. The transitions between bands are smeared by 0.1 eV, and their lifetimes, which would smooth peaks and dips, are left out.", "A reflectance is a flat surface's at normal incidence, and the colour is that of its mirror reflection in daylight. They and ε are means over polarisations. The film is free-standing and has that mean ε, and the sunlight is AM1.5G. The sphere is far smaller than the wavelength, and a value for a range is a mean over photon energy.", "The 4f electrons of Sm are held in the core, so every transition from or to them is missing.", "The lowest plasmon is taken as the first energy at which ε₁ rises through zero with an ε₂ under 2, or under 5 if that zero is sharp. The strongest peak of energy loss can lie far higher. Over 8 eV ε₁ often grazes zero, so the plasmon can be many eV wide, and another zero could have counted. Its energy hasn't been tested against measurement.", "The remaining notes are on the crystal's structure and ground state.", "Sm is calculated as trivalent, with its 4f electrons held in the core, so their moment and levels are left out. Its PAW file is pslibrary's, regenerated with an added f projector that was set by agreement with VASP."], "values": {"unscreened_plasma_energy_of_free_electrons_eV": 3.33, "least_unscreened_plasma_energy_over_polarisations_eV": 2.6, "polarisation_of_plasmon_and_onset": "along c", "lowest_plasmon_eV": 17.29, "interband_onset_eV": null, "reflectance_percent": {"450 nm": 48, "550 nm": 49, "633 nm": 49, "650 nm": 49}, "permittivity_at_633_nm": {"ε1": 3.8, "ε2": 18}, "interband_ε2": {"0.5 eV": 65, "0.75 eV": 44, "1 eV": 38, "1.25 eV": 28, "1.5 eV": 21, "2 eV": 18, "3 eV": 15, "5 eV": 11}, "colour_CIELAB": {"L*": 75, "a*": 0, "b*": 1, "C*": 1}, "sunlight_absorbed_by_an_opaque_piece_percent": 45, "daylight_through_a_10_nm_film_percent": 25, "width_of_hyperbolic_range_eV": 0.0, "absorption_of_a_small_sphere_in_water_um2_per_um3": {"400 to 700 nm": 14, "700 to 1350 nm": 5.8}, "mean_interband_ε2_from_800_to_2500_nm": 37}, "structure": {"cell": {"a": 9.586, "b": 11.21, "c": 5.695}, "sites": [["Sm", "8j", 0.2382, 0.3697, 0], ["Ni", "4a", 0, 0, 0.25], ["Ni", "8j", 0.1122, 0.6328, 0], ["Si", "4b", 0.5, 0, 0.25], ["Si", "8g", 0, 0.2373, 0.25], ["Si", "8j", 0.1479, 0.1086, 0]], "relaxed_in": "r²SCAN", "starting_structure": "a calculated one from the Materials Project"}, "ground_state": {"method": "r²SCAN", "program": "our DFT code", "energy_above_hull_meV_per_atom": 0, "magnetic_order_without_4f_moments": "none"}, "notes_on_the_results": {"notes": ["The free electrons' plasma energy is 3.33 eV (2.6 along a, 3.5 along b and 3.8 along c). The plasmon is given for light polarised along c, where the crystal conducts best. That polarisation's ε₁ first rises through zero at 0.85 eV, but with an ε₂ of 38 that is too damped to count as a plasmon. The lowest zero that is sharp, or has little loss, is the plasmon at 17.29 eV.", "For light polarised along c, the ε₂ of the transitions between bands is already over 1 at 0.3 eV, the lowest energy that is looked at, so no onset is given. A clear window, in which it stays under 1 just above the plasmon, is looked for only where the plasmon lies under 5 eV.", "At 633 nm, depending on the polarisation, it reflects 49% along a, 51% along b and 48% along c, a contrast of 3 points.", "The absorption of a small sphere of it in water has no strong, clear peak between 0.5 and 5 eV, but rises to 44 μm² per μm³ by 5 eV. The sphere's plasmon needs ε₁ near −3.5 and a small ε₂.", "From 3.50 eV to 4.55 eV, ε₁ is negative for one polarisation and positive for another, and that is the widest of several such stretches. But to count as hyperbolic it has to be larger in size than ε₂ in both, and no such range is 0.05 eV wide. Within that stretch it comes nearest at 3.91 eV, where ε is 0.18 + 12i along a, 0.90 + 14i along b and −0.86 + 13i along c."]}, "run_times": {"this_property": ["Our DFT code, r²SCAN single point with independent-particle optics (20 atoms, 256 k-points, 128-point k-mesh for the optics, 241 bands, k·p interpolation between the k-points): 60 s on 16 vCPUs (AMD EPYC)."]}}